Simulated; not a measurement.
{"formula": "Zr2Ni3Si5", "space_group": "Ibam", "property": "optical response and colour of a metal", "method": {"name": "r²SCAN", "program": "dft", "known_error": "In our tests on 21 metals, its reflectance near 633 nm missed the measured one by 4 percentage points in the median, but by 19 to 28 in copper, TiN and AuAl₂, and in an earlier test by 38 in VN."}, "notes": ["The spectrum is that of independent particles, without local fields or spin–orbit coupling. The free electrons' damping isn't calculated, but taken as 0.1 eV. The transitions between bands are smeared by 0.1 eV, and their lifetimes, which would smooth peaks and dips, are left out.", "A reflectance is a flat surface's at normal incidence, and the colour is that of its mirror reflection in daylight. They and ε are means over polarisations. The film is free-standing and has that mean ε, and the sunlight is AM1.5G. The sphere is far smaller than the wavelength, and a value for a range is a mean over photon energy.", "The lowest plasmon is taken as the first energy at which ε₁ rises through zero with an ε₂ under 2, or under 5 if that zero is sharp. The strongest peak of energy loss can lie far higher. Over 8 eV ε₁ often grazes zero, so the plasmon can be many eV wide, and another zero could have counted. Its energy hasn't been tested against measurement."], "values": {"unscreened_plasma_energy_of_free_electrons_eV": 2.49, "polarisation_of_plasmon_and_onset": "none, as they are those of the mean ε", "lowest_plasmon_eV": 19.09, "interband_onset_eV": null, "reflectance_percent": {"450 nm": 48, "550 nm": 50, "633 nm": 53, "650 nm": 53}, "permittivity_at_633_nm": {"ε1": 3.2, "ε2": 22}, "interband_ε2": {"0.5 eV": 67, "0.75 eV": 52, "1 eV": 41, "1.25 eV": 32, "1.5 eV": 26, "2 eV": 21, "3 eV": 17, "5 eV": 12}, "colour_CIELAB": {"L*": 76, "a*": 2, "b*": 2, "C*": 3}, "sunlight_absorbed_by_an_opaque_piece_percent": 44, "daylight_through_a_10_nm_film_percent": 23, "width_of_hyperbolic_range_eV": 0.0, "absorption_of_a_small_sphere_in_water_um2_per_um3": {"400 to 700 nm": 12, "700 to 1350 nm": 4.8}, "mean_interband_ε2_from_800_to_2500_nm": 42}, "structure": {"cell": {"a": 9.495, "b": 10.62, "c": 5.465}, "sites": [["Zr", "8j", 0.2341, 0.3688, 0], ["Ni", "4a", 0, 0, 0.25], ["Ni", "8j", 0.1151, 0.6357, 0], ["Si", "4b", 0.5, 0, 0.25], ["Si", "8g", 0, 0.2314, 0.25], ["Si", "8j", 0.1574, 0.1069, 0]], "relaxed_in": "r²SCAN", "starting_structure": "a calculated one from the Alexandria database"}, "ground_state": {"method": "r²SCAN", "program": "dft", "energy_above_hull_meV_per_atom": 52, "magnetic_order": "none"}, "notes_on_the_results": {"notes": ["The free electrons' plasma energy is 2.49 eV (2.6 along a, 2.5 along b and 2.5 along c). The mean ε₁ first rises through zero at 0.54 eV, but with an ε₂ of 67 that is too damped to count as a plasmon. The lowest zero that is sharp, or has little loss, is the plasmon at 19.09 eV.", "The mean ε₂ of the transitions between bands is already over 1 at 0.3 eV, the lowest energy that is looked at, so no onset is given. A clear window, in which it stays under 1 just above the plasmon, is looked for only where the plasmon lies under 5 eV.", "At 633 nm, depending on the polarisation, it reflects 51% along a, 54% along b and 53% along c, a contrast of 3 points.", "The absorption of a small sphere of it in water has no strong, clear peak between 0.5 and 5 eV, but rises to 43 μm² per μm³ by 5 eV. The sphere's plasmon needs ε₁ near −3.5 and a small ε₂.", "From 3.69 eV to 4.53 eV, ε₁ is negative for one polarisation and positive for another, and that is the widest of several such stretches. But to count as hyperbolic it has to be larger in size than ε₂ in both, and no such range is 0.05 eV wide. Within that stretch it comes nearest at 4.12 eV, where ε is −1.2 + 15i along a, 1.4 + 14i along b and −0.23 + 14i along c."]}, "run_times": {"this_property": ["r²SCAN single point with independent-particle optics (20 atoms, 256 k-points, 128-point k-mesh for the optics, 235 bands, k·p interpolation between the k-points): 70 s on 16 vCPUs (AMD EPYC)."]}}